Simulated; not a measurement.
{"formula": "Sr2HfNbO6", "space_group": "Fm-3m", "property": "band gap", "method": {"name": "HSE06, without phonons or spin–orbit coupling", "program": "dft", "known_error": "In our tests HSE06 and r²SCAN disagreed on which magnets are half-metals, as on Co₂MnSi and Co₂FeSi, and we have no test of one spin's gap against measurement."}, "notes": ["HSE06 exaggerates a metal's splitting of the spins, and can make a half-metal of one that really has no such gap, or no moments.", "The calculation keeps the crystal's symmetry, so it could miss a gap that needs orbitals or charges to order, or atoms to pair.", "Spin–orbit coupling, which is left out, can open a gap in a partly filled 4d or 5d shell.", "An atomic sphere holds only a third to three quarters of a 4d or 5d ion's spin.", "The remaining notes are on the crystal's structure and ground state.", "Without a U, r²SCAN can turn an insulating oxide or halide with moments into a metal.", "r²SCAN can give a metal moments that are too large, or that the real one lacks, and can choose the wrong order."], "caution": "Some of these results are doubtful; see the notes after them.", "values": {"band_gap_eV": 0.0, "gap_of_one_spin_eV": 4.62, "sizes_of_the_largest_moments_within_atomic_spheres_μB": {"Nb": 0.43}}, "structure": {"cell": {"a": 8.154}, "sites": [["Sr", "8c", 0.25, 0.25, 0.25], ["Hf", "4a", 0, 0, 0], ["Nb", "4b", 0.5, 0.5, 0.5], ["O", "24e", 0.253, 0, 0]], "relaxed_in": "r²SCAN", "starting_structure": "a calculated one from the Materials Project"}, "ground_state": {"method": "r²SCAN", "program": "dft", "energy_above_hull_meV_per_atom": 57, "band_gap_eV": 0.0, "band_gap_with_spin_orbit_eV": 0.0, "magnetic_order": "ferromagnetic", "kind_of_order_is_decided_in_this_method": false}, "notes_on_the_results": {"notes": ["It is a half-metal in HSE06: the minority spin has a gap of 4.62 eV, with the Fermi level about 4.4 eV above the gap's lower edge.", "HSE06's state is the lower of two that were found with the d or f orbitals filled differently, by 4 meV per atom.", "In r²SCAN it isn't a half-metal.", "HSE06's run for the gap ends with other moments than the ground state's: the net moment per formula unit goes from 0.27 to 1.00 μB and the moment on one Nb goes from 0.11 to 0.43 μB.", "The remaining notes are on the crystal's structure and ground state.", "The magnetic order is undecided, since the lowest states are too close to rank with confidence."]}, "run_times": {"this_property": ["HSE06 single point with band energies, 2 runs (10 atoms, 5×5×5 k-mesh, bands at 8 k-points, spin-polarised): 40 to 89 s each on 16 vCPUs.", "PBEsol+U single point (10 atoms, 16 k-points, spin-polarised): 6 s on 4 vCPUs (Intel Xeon).", "PBEsol+U search for the lowest filling of the orbitals (10 atoms, 16 k-points, spin-polarised, light settings): 42 s on 4 vCPUs (Intel Xeon).", "PBEsol+U single point (10 atoms, 16 k-points, spin-polarised): 6 s on 4 vCPUs (Intel Xeon).", "Together these used 38 vCPU-minutes."]}}